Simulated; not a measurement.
{"formula": "Ti8CoAu3", "space_group": "P4/mmm", "property": "orbital make-up of the electronic states", "method": {"name": "r²SCAN, with Löwdin's projections of the states", "program": "our DFT code", "known_error": "In our tests on 61 crystals, our DFT code and VASP agreed within 0.05 eV on a centre and 1 point on a share nine times in ten, but another choice of orbitals often changes a share by 10 to 60% of itself, and typically moves a centre by 0.1 eV, or by 0.3 for an early metal's d and 0.7 for a metal's p."}, "notes": ["Our DFT code projects the states on free atoms' orbitals, made orthogonal by Löwdin's method, and our own script averages over energy, so counts and shares are approximate.", "A shell's centre is the mean energy of the middle 80% of its filled states, over all its element's atoms, and its marks are the means around their 10% and 90% points. Its count includes its share of the bonds, so a formally empty shell has one too.", "Energies are from the Fermi level, and states are counted down to −12 eV, or −17 for Ti 3d. A shell may have gaps between its marks, so its centre is a mean and needn't be a level. Weight in a distant band can pull a mark far out, and the centre too.", "Densities of states are of both spins, and are converged to about 5%, except beside narrow peaks and in dips. Those at the Fermi level are averaged over about 0.1 eV, so beside a steep edge they take in its tail.", "The rest of the states lies in shells that aren't named, such as most elements' outer s, or in no orbital, as between the atoms. Most metals' empty p shells aren't projected on, so their neighbours' counts and shares take in part of that weight.", "These states are calculated without spin–orbit coupling, which would split Au 5d.", "The remaining notes are on the crystal's structure and ground state.", "r²SCAN puts the magnetic metals Cr, Fe and Co too low in energy beside many of their compounds, so one that has been made can seem unstable, most of all where that element is among its competing phases.", "r²SCAN can give a metal moments that are too large, or that the real one lacks, and can choose the wrong order."], "caution": "The crystal's structure or ground state is in some doubt; see the notes after the results.", "values": {"filled_shells": {"Ti 3d": {"electrons_per_atom": 2.9, "centre_eV": -1.43, "lower_mark_eV": -4.1, "upper_mark_eV": -0.4}, "Co 3d": {"electrons_per_atom": 7.8, "centre_eV": -2.43, "lower_mark_eV": -3.6, "upper_mark_eV": -1.2}, "Au 5d": {"electrons_per_atom": 9.6, "centre_eV": -5.37, "lower_mark_eV": -6.4, "upper_mark_eV": -3.7}}, "states_at_the_fermi_level_per_eV_per_atom": 0.47, "mean_states_per_eV_per_atom_in_ranges_from_the_fermi_level": {"−1.5 to 0 eV": 1.07, "−0.3 to 0 eV": 0.49, "0 to 0.3 eV": 0.52, "0 to 1.5 eV": 1.34}, "shares_at_the_fermi_level_percent": {"Ti 3d": 70, "Au 5d": 4, "Co 3d": 4, "the rest": 22}, "states_at_the_fermi_level_per_eV_per_atom_of_its_element": {"Ti 3d": 0.49, "Co 3d": 0.2, "Au 5d": 0.074}}, "structure": {"cell": {"a": 3.001, "c": 21.764}, "sites": [["Ti", "2g", 0, 0, 0.1535], ["Ti", "2g", 0, 0, 0.3279], ["Ti", "2h", 0.5, 0.5, 0.0687], ["Ti", "2h", 0.5, 0.5, 0.413], ["Co", "1a", 0, 0, 0], ["Au", "1b", 0, 0, 0.5], ["Au", "2h", 0.5, 0.5, 0.2413]], "relaxed_in": "r²SCAN", "starting_structure": "a guess, made by putting other elements into a structure that a learned potential had relaxed, and scaling its cell"}, "ground_state": {"method": "r²SCAN", "program": "our DFT code", "energy_above_hull_meV_per_atom": 62, "magnetic_order": "antiferromagnetic", "kind_of_order_is_decided_in_this_method": false}, "notes_on_the_results": {"notes": ["Within 1.5 eV of the Fermi level the density of states, per eV and atom and averaged over about 0.1 eV, is highest (1.90) at +1.35 eV. Within 1.5 eV of the Fermi level it is lowest (0.47) at the Fermi level.", "The remaining notes are on the crystal's structure and ground state.", "The magnetic order is undecided, since the lowest states are too close to rank with confidence."]}, "run_times": {"this_property": ["Our DFT code, r²SCAN single point with density of states (24 atoms, 432 k-points, 1,452-point k-mesh for the density of states, spin-polarised): 2.4 min on 16 vCPUs (AMD EPYC)."]}}